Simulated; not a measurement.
{"material": "PtSb on AlGaN₂(0001)", "family": "contacts to nitride semiconductors", "design": {"semiconductor": "AlGaN2", "face": "(0001)", "contact": "PtSb"}, "name": "PtSb on AlGaN₂(0001)", "semiconductor": "AlGaN2", "semiconductor_face": "(0001)", "contact": "PtSb", "contact_structure": "relaxed from COD 1538731", "contact_space_group": "P6_3/mmc", "spin": "none, so any magnetic order is left out", "terminating_element": null, "segregated_element": null, "method": "Periodic cells of alternating semiconductor and contact, each with two interfaces and its own orientation of the contact, which takes the strain. The learned potential PET-MAD chose each cell's endings and arrangement. Our DFT code then relaxed all but the semiconductor's middle in r²SCAN (PAW, 480 eV). A barrier joins r²SCAN's Fermi level to the bulk's HSE06 band edges through the electrostatic potential in that middle, with spin–orbit coupling in the valence edge. It is the named face's, and the interface energy is the mean of that face's and the opposite one's. The interface energy is against the bulk semiconductor and the strained contact, whose strain energy is the learned potential's, at the chemical potentials given, which are in the middle of any range that is left free, and against the pure element for any added atoms. That with no reservoir has each cell at the potentials that favour it least, of those that the two crystals allow with the difference between the two mixed elements held as given. A relaxation has settled once its forces are under 0.12 eV/Å and the next step promises under 0.03 eV, or once they are under 0.35 eV/Å and two steps have gained under 0.03 eV.", "check_against_measurements": {"summary": "This method failed its comparison with measurements on such contacts. Against published electron barriers of 13 contacts on GaN and AlN, it was 1.16 eV off (root mean square), though studies of n-type and p-type layers differ by more than that among themselves. Within one study, the difference between two contacts was 1.00 eV off, which is worse than the 0.42 eV of predicting none. AlGaN₂, BN, most compounds and interface energies are unchecked. That comparison came before the search was made to favour stoichiometric faces, and a rerun of most of its cases was still worse than predicting none. The calculated gaps of GaN and AlN are 3.15 and 5.61 eV, against a measured 3.43 (Liu et al., MRS Proceedings) and 6.02 (Physical Review B 82, 075208, 2010). So these values are this method's, and aren't known to be a real contact's.", "properties": {}}, "notes": ["across this face the ordered alloy is a stack of pure planes, and each face is tried with only three of its four endings, so which parent compound's layer the contact meets, and a surplus of up to a plane, needn't be a preference", "on this polar face the barrier is rough, as the potential's slope in the semiconductor's middle is followed in a straight line to the face", "every interface is clean and at 0 K; the search lets the outer 3 to 4 Å of each crystal mix, which for a reactive metal can take up most or all of the contact, as that may be only 11 Å thick", "the search is short and can miss the lowest arrangement, and the barriers have no image lowering or band bending", "the k-mesh is shifted to leave out the zone's centre, so states at a band's very edge aren't sampled; a negative barrier means that the Fermi level lies in the band, and its size is rough", "VASP supplied the band edges' small steps from the k-mesh to the true extrema, and the spin–orbit shift", "the two mixed elements' chemical potentials differ as the energies of formation of AlN and GaN do, or as nearly as the contact allows", "in choosing the cells, any more or less N than a stoichiometric face has was priced at whichever end of the semiconductor's range of chemical potentials favours it least", "AlGaN₂ is an ordered crystal, which stands for the alloy with equal parts", "the search could add or remove outer atoms, so the element that meets the contact needn't be the one that usually ends this face"], "electron_barrier_eV": 1.6, "hole_barrier_eV": 2.58, "hse06_band_gap_eV": 4.18, "interface_energy_J_per_m2": 1.64, "interface_energy_with_no_reservoir_J_per_m2": 1.84, "values_are": "means over the cells", "cells_without_a_result": 0, "barrier_standard_error_eV": 0.27, "barrier_standard_error_is": "from these cells' scatter", "chemical_potentials_against_the_elements_eV": {"Al": -2.6, "Ga": -0.65, "N": -0.65, "Pt": -0.43, "Sb": -0.43}, "cells": [{"contact_face": "(0001)", "contact_strains_percent": [-0.4, -0.4], "area_angstrom2": 60.0, "formula": "Al28Ga35N63Pt21Sb24", "electron_barrier_eV": 1.34, "hole_barrier_eV": 2.85, "interface_energy_J_per_m2": 1.59, "rough_electron_barrier_at_the_opposite_face_eV": 2.82, "k_mesh": [4, 4, 1], "largest_force_eV_per_angstrom": 0.079, "relaxation_settled": true, "thickest_mixed_layer_angstrom": 0.0, "contact_atoms": 45, "contact_atoms_over_3.6_angstrom_from_the_semiconductors": 32, "structure_from_the_learned_potential": {"lattice_angstrom": [[-1.573, 8.172, 0.0], [-6.291, -5.448, 0.0], [-1.899, -5.027, 39.575]], "species": ["Sb", "Sb", "Sb", "Sb", "Pt", "Pt", "Pt", "Pt", "Sb", "Sb", "Sb", "Sb", "N", "N", "N", "N", "N", "N", "N", "Ga", "Ga", "Ga", "Ga", "Ga", "Ga", "Ga", "N", "N", "N", "N", "N", "N", "N", "Al", "Al", "Al", "Al", "Al", "Al", "Al", "N", "N", "N", "N", "N", "N", "N", "Ga", "Ga", "Ga", "Ga", "Ga", "Ga", "Ga", "N", "N", "N", "N", "N", "N", "N", "Al", "Al", "Al", "Al", "Al", "Al", "Al", "N", "N", "N", "N", "N", "N", "N", "Ga", "Ga", "Ga", "Ga", "Ga", "Ga", "Ga", "N", "N", "N", "N", "N", "N", "N", "Al", "Al", "Al", "Al", "Al", "Al", "Al", "N", "N", "N", "N", "N", "N", "N", "Ga", "Ga", "Ga", "Ga", "Ga", "Ga", "Ga", "N", "N", "N", "N", "N", "N", "N", "Al", "Al", "Al", "Al", "Al", "Al", "Al", "N", "N", "N", "N", "N", "N", "Ga", "N", "Ga", "Ga", "Ga", "Ga", "Ga", "Ga", "Sb", "Pt", "Sb", "Sb", "Sb", "Pt", "Pt", "Pt", "Pt", "Sb", "Sb", "Sb", "Sb", "Pt", "Pt", "Pt", "Pt", "Sb", "Sb", "Sb", "Sb", "Pt", "Pt", "Pt", "Pt", "Sb", "Sb", "Sb", "Sb", "Pt", "Pt", "Pt", "Pt"], "cartesian_positions_angstrom": [[-4.762, -0.51, -15.307], [-1.62, 2.189, -15.228], [-2.367, 6.294, -15.208], [-5.55, 3.554, -15.191], [-3.163, -2.298, -13.867], [-7.086, -0.992, -13.827], [-4.022, 1.725, -13.797], [-6.317, -5.087, -13.694], [-2.522, -0.027, -12.615], [-5.411, -2.8, -12.604], [-3.128, 4.184, -12.494], [-6.314, 1.118, -12.497], [-3.142, 5.321, -10.589], [-3.061, -0.034, -10.571], [-4.821, -2.719, -10.564], [-6.27, 0.135, -10.547], [-1.579, 2.743, -10.508], [-4.737, 2.72, -10.445], [-7.843, 2.679, -10.352], [-4.716, -0.87, -9.954], [-3.141, 1.864, -9.893], [-1.517, 4.519, -9.867], [-4.769, 4.511, -9.872], [-1.503, -0.996, -9.868], [-6.392, -3.687, -9.834], [-6.27, 1.902, -9.702], [-4.721, -0.902, -7.971], [-1.56, 4.555, -7.899], [-4.73, 4.556, -7.904], [-1.588, -0.939, -7.899], [-3.141, 1.804, -7.896], [-6.293, -3.627, -7.866], [-6.279, 1.812, -7.783], [-0.014, -0.002, -7.314], [-1.576, 2.724, -7.326], [-4.7, 2.729, -7.306], [-3.147, -0.004, -7.342], [-4.726, -2.716, -7.331], [-3.148, 5.44, -7.316], [-6.282, -0.006, -7.302], [-4.718, -2.717, -5.434], [-6.285, -0.01, -5.415], [-3.152, -0.004, -5.441], [-4.711, 2.732, -5.414], [-0.011, 0.001, -5.418], [-1.577, 2.727, -5.428], [-3.145, 5.444, -5.424], [-6.293, -3.629, -4.766], [-1.573, 4.537, -4.757], [-4.714, -0.909, -4.755], [-6.292, 1.818, -4.768], [-1.578, -0.909, -4.762], [-3.144, 1.813, -4.763], [-4.72, 4.544, -4.759], [-6.291, -3.632, -2.798], [-1.573, 4.54, -2.798], [-4.718, -0.908, -2.798], [-6.291, 1.816, -2.798], [-1.573, -0.908, -2.798], [-3.145, 1.816, -2.798], [-4.718, 4.54, -2.798], [-4.718, -2.724, -2.226], [-6.291, 0.0, -2.226], [-3.145, 0.0, -2.226], [-4.718, 2.724, -2.226], [0.0, 0.0, -2.226], [-1.573, 2.724, -2.226], [-3.145, 5.448, -2.226], [-4.718, -2.724, -0.334], [-6.291, 0.0, -0.334], [-3.145, 0.0, -0.334], [-4.718, 2.724, -0.334], [0.0, 0.0, -0.334], [-1.573, 2.724, -0.334], [-3.145, 5.448, -0.334], [-6.291, -3.632, 0.334], [-1.573, 4.54, 0.334], [-4.718, -0.908, 0.334], [-6.291, 1.816, 0.334], [-1.573, -0.908, 0.334], [-3.145, 1.816, 0.334], [-4.718, 4.54, 0.334], [-6.291, -3.632, 2.3], [-1.573, 4.54, 2.3], [-4.718, -0.908, 2.3], [-6.291, 1.816, 2.3], [-1.573, -0.908, 2.3], [-3.145, 1.816, 2.3], [-4.718, 4.54, 2.3], [-4.718, -2.724, 2.872], [-6.291, 0.0, 2.872], [-3.145, 0.0, 2.872], [-4.718, 2.724, 2.872], [0.0, 0.0, 2.872], [-1.573, 2.724, 2.872], [-3.145, 5.448, 2.872], [-4.718, -2.719, 4.769], [-6.293, -0.0, 4.78], [-3.147, 0.002, 4.768], [-4.719, 2.722, 4.784], [0.002, 0.001, 4.784], [-1.577, 2.724, 4.771], [-3.146, 5.449, 4.774], [-6.291, -3.621, 5.412], [-1.576, 4.537, 5.421], [-4.713, -0.906, 5.421], [-6.29, 1.813, 5.423], [-1.58, -0.906, 5.416], [-3.142, 1.81, 5.424], [-4.721, 4.545, 5.416], [-6.292, -3.613, 7.383], [-4.711, -0.908, 7.393], [-1.584, -0.902, 7.395], [-4.717, 4.55, 7.395], [-1.575, 4.53, 7.404], [-3.14, 1.8, 7.408], [-6.285, 1.81, 7.447], [-0.023, 0.027, 7.896], [-4.685, 2.742, 7.916], [-3.141, 5.457, 7.937], [-6.282, -0.04, 7.94], [-4.722, -2.712, 7.959], [-1.577, 2.714, 7.964], [-3.157, -0.012, 7.99], [-0.007, 0.039, 9.801], [-3.139, 5.459, 9.844], [-4.69, 2.749, 9.853], [-4.736, -2.695, 9.853], [-6.283, -0.027, 9.878], [-1.597, 2.704, 9.884], [-6.291, 1.822, 10.123], [-3.154, -0.03, 9.921], [-4.728, 4.581, 10.491], [-1.543, -0.912, 10.52], [-1.599, 4.534, 10.515], [-3.156, 1.786, 10.574], [-6.283, -3.613, 10.554], [-4.728, -0.929, 10.733], [-0.641, -0.438, 13.034], [-6.127, -3.474, 13.003], [-5.087, 4.949, 13.092], [-1.303, 4.191, 13.13], [-3.987, 1.437, 13.191], [-4.897, -1.027, 13.276], [-6.701, 0.941, 14.427], [-3.429, 3.633, 14.689], [-2.594, -0.34, 14.712], [-2.683, 5.907, 15.987], [-5.864, 3.069, 15.987], [-1.88, 1.792, 16.085], [-5.046, -0.988, 16.028], [-6.609, 0.796, 17.348], [-3.544, 3.476, 17.446], [-5.807, -3.269, 17.252], [-2.745, -0.491, 17.46], [-4.32, 1.264, 18.805], [-1.137, 3.968, 18.76], [-3.515, -2.822, 18.771], [-0.336, -0.082, 18.759], [-6.681, 0.794, 20.156], [-3.515, 3.533, 20.207], [-5.865, -3.281, 20.134], [-2.722, -0.563, 20.193], [-5.868, 3.071, 21.564], [-2.731, 5.794, 21.573], [-5.094, -1.025, 21.555], [-1.932, 1.726, 21.561], [-6.654, 0.782, 22.918], [-3.504, 3.544, 22.997], [-5.863, -3.282, 22.934], [-2.748, -0.556, 22.936]]}, "structure_relaxed_in_r2scan": {"lattice_angstrom": [[-1.573, 8.172, 0.0], [-6.291, -5.448, 0.0], [-1.91, -4.966, 39.597]], "species": ["Sb", "Sb", "Sb", "Sb", "Pt", "Pt", "Pt", "Pt", "Sb", "Sb", "Sb", "Sb", "N", "N", "N", "N", "N", "N", "N", "Ga", "Ga", "Ga", "Ga", "Ga", "Ga", "Ga", "N", "N", "N", "N", "N", "N", "N", "Al", "Al", "Al", "Al", "Al", "Al", "Al", "N", "N", "N", "N", "N", "N", "N", "Ga", "Ga", "Ga", "Ga", "Ga", "Ga", "Ga", "N", "N", "N", "N", "N", "N", "N", "Al", "Al", "Al", "Al", "Al", "Al", "Al", "N", "N", "N", "N", "N", "N", "N", "Ga", "Ga", "Ga", "Ga", "Ga", "Ga", "Ga", "N", "N", "N", "N", "N", "N", "N", "Al", "Al", "Al", "Al", "Al", "Al", "Al", "N", "N", "N", "N", "N", "N", "N", "Ga", "Ga", "Ga", "Ga", "Ga", "Ga", "Ga", "N", "N", "N", "N", "N", "N", "N", "Al", "Al", "Al", "Al", "Al", "Al", "Al", "N", "N", "N", "N", "N", "N", "Ga", "N", "Ga", "Ga", "Ga", "Ga", "Ga", "Ga", "Sb", "Pt", "Sb", "Sb", "Sb", "Pt", "Pt", "Pt", "Pt", "Sb", "Sb", "Sb", "Sb", "Pt", "Pt", "Pt", "Pt", "Sb", "Sb", "Sb", "Sb", "Pt", "Pt", "Pt", "Pt", "Sb", "Sb", "Sb", "Sb", "Pt", "Pt", "Pt", "Pt"], "cartesian_positions_angstrom": [[-4.756, -0.543, -15.324], [-1.642, 2.17, -15.223], [-2.365, 6.248, -15.211], [-5.535, 3.533, -15.191], [-3.142, -2.329, -13.847], [-7.068, -1.043, -13.817], [-4.038, 1.647, -13.785], [-6.293, -5.187, -13.67], [-2.512, -0.074, -12.613], [-5.404, -2.85, -12.615], [-3.118, 4.135, -12.466], [-6.293, 1.048, -12.493], [-3.134, 5.332, -10.575], [-3.058, -0.036, -10.57], [-4.82, -2.716, -10.566], [-6.266, 0.142, -10.533], [-1.584, 2.754, -10.492], [-4.725, 2.733, -10.434], [-7.846, 2.694, -10.318], [-4.713, -0.872, -9.954], [-3.14, 1.86, -9.894], [-1.518, 4.53, -9.858], [-4.765, 4.523, -9.875], [-1.497, -0.991, -9.858], [-6.392, -3.678, -9.831], [-6.266, 1.922, -9.707], [-4.72, -0.898, -7.965], [-1.559, 4.562, -7.885], [-4.732, 4.561, -7.895], [-1.592, -0.936, -7.883], [-3.139, 1.804, -7.887], [-6.292, -3.616, -7.852], [-6.276, 1.816, -7.777], [-0.013, 0.002, -7.327], [-1.575, 2.729, -7.328], [-4.7, 2.732, -7.314], [-3.149, -0.003, -7.336], [-4.725, -2.71, -7.328], [-3.15, 5.444, -7.314], [-6.28, 0.0, -7.302], [-4.716, -2.715, -5.424], [-6.284, -0.008, -5.408], [-3.151, -0.003, -5.43], [-4.71, 2.735, -5.411], [-0.01, 0.002, -5.417], [-1.577, 2.729, -5.422], [-3.143, 5.445, -5.416], [-6.293, -3.628, -4.775], [-1.572, 4.538, -4.763], [-4.714, -0.908, -4.757], [-6.291, 1.821, -4.778], [-1.576, -0.908, -4.769], [-3.144, 1.816, -4.769], [-4.719, 4.545, -4.764], [-6.291, -3.632, -2.798], [-1.573, 4.54, -2.798], [-4.718, -0.908, -2.798], [-6.291, 1.816, -2.798], [-1.573, -0.908, -2.798], [-3.145, 1.816, -2.798], [-4.718, 4.54, -2.798], [-4.718, -2.724, -2.226], [-6.291, 0.0, -2.226], [-3.145, 0.0, -2.226], [-4.718, 2.724, -2.226], [0.0, 0.0, -2.226], [-1.573, 2.724, -2.226], [-3.145, 5.448, -2.226], [-4.718, -2.724, -0.334], [-6.291, 0.0, -0.334], [-3.145, 0.0, -0.334], [-4.718, 2.724, -0.334], [0.0, 0.0, -0.334], [-1.573, 2.724, -0.334], [-3.145, 5.448, -0.334], [-6.291, -3.632, 0.334], [-1.573, 4.54, 0.334], [-4.718, -0.908, 0.334], [-6.291, 1.816, 0.334], [-1.573, -0.908, 0.334], [-3.145, 1.816, 0.334], [-4.718, 4.54, 0.334], [-6.291, -3.632, 2.3], [-1.573, 4.54, 2.3], [-4.718, -0.908, 2.3], [-6.291, 1.816, 2.3], [-1.573, -0.908, 2.3], [-3.145, 1.816, 2.3], [-4.718, 4.54, 2.3], [-4.718, -2.724, 2.872], [-6.291, 0.0, 2.872], [-3.145, 0.0, 2.872], [-4.718, 2.724, 2.872], [0.0, 0.0, 2.872], [-1.573, 2.724, 2.872], [-3.145, 5.448, 2.872], [-4.712, -2.721, 4.766], [-6.286, -0.002, 4.773], [-3.142, 0.0, 4.764], [-4.713, 2.721, 4.776], [0.007, -0.001, 4.775], [-1.572, 2.722, 4.766], [-3.14, 5.447, 4.769], [-6.286, -3.625, 5.418], [-1.569, 4.535, 5.424], [-4.709, -0.907, 5.428], [-6.284, 1.811, 5.428], [-1.575, -0.907, 5.421], [-3.137, 1.808, 5.43], [-4.715, 4.542, 5.422], [-6.283, -3.62, 7.374], [-4.703, -0.908, 7.388], [-1.572, -0.904, 7.382], [-4.706, 4.545, 7.387], [-1.564, 4.528, 7.389], [-3.132, 1.8, 7.398], [-6.276, 1.809, 7.418], [-0.008, 0.019, 7.916], [-4.68, 2.735, 7.939], [-3.129, 5.456, 7.951], [-6.277, -0.036, 7.957], [-4.712, -2.717, 7.969], [-1.566, 2.712, 7.976], [-3.141, -0.014, 8.007], [0.011, 0.027, 9.806], [-3.119, 5.458, 9.834], [-4.673, 2.737, 9.859], [-4.718, -2.705, 9.846], [-6.281, -0.027, 9.875], [-1.574, 2.699, 9.87], [-6.275, 1.817, 10.194], [-3.13, -0.035, 9.915], [-4.703, 4.578, 10.507], [-1.525, -0.922, 10.569], [-1.592, 4.526, 10.55], [-3.121, 1.78, 10.608], [-6.268, -3.623, 10.565], [-4.712, -0.929, 10.712], [-0.638, -0.474, 13.081], [-6.095, -3.509, 12.999], [-5.067, 4.932, 13.083], [-1.329, 4.091, 13.141], [-3.909, 1.382, 13.192], [-4.907, -1.034, 13.217], [-6.782, 0.806, 14.525], [-3.478, 3.596, 14.714], [-2.609, -0.37, 14.756], [-2.755, 5.861, 16.035], [-5.912, 3.065, 15.977], [-1.967, 1.784, 16.15], [-5.115, -1.005, 16.001], [-6.642, 0.842, 17.386], [-3.627, 3.509, 17.479], [-5.864, -3.267, 17.22], [-2.881, -0.458, 17.487], [-4.354, 1.318, 18.85], [-1.17, 4.003, 18.838], [-3.547, -2.806, 18.822], [-0.36, -0.04, 18.785], [-6.699, 0.826, 20.196], [-3.532, 3.552, 20.258], [-5.874, -3.251, 20.148], [-2.694, -0.541, 20.214], [-5.892, 3.116, 21.568], [-2.75, 5.8, 21.584], [-5.102, -1.009, 21.571], [-1.938, 1.754, 21.556], [-6.673, 0.772, 22.953], [-3.522, 3.6, 23.062], [-5.888, -3.203, 22.977], [-2.776, -0.558, 22.963]]}}, {"contact_face": "(10-10)", "contact_strains_percent": [0.4, -1.4], "area_angstrom2": 68.5, "formula": "Al32Ga41N72Pt24Sb21", "electron_barrier_eV": 1.87, "hole_barrier_eV": 2.32, "interface_energy_J_per_m2": 1.7, "rough_electron_barrier_at_the_opposite_face_eV": 3.07, "k_mesh": [6, 2, 1], "largest_force_eV_per_angstrom": 0.118, "relaxation_settled": true, "thickest_mixed_layer_angstrom": 0.0, "contact_atoms": 45, "contact_atoms_over_3.6_angstrom_from_the_semiconductors": 30, "structure_from_the_learned_potential": {"lattice_angstrom": [[0.0, 5.448, 0.0], [-12.582, 0.0, 0.0], [4.207, 1.764, 37.359]], "species": ["Sb", "Sb", "Sb", "Pt", "Pt", "Pt", "Pt", "Pt", "Pt", "Sb", "Sb", "Sb", "Ga", "N", "N", "N", "N", "N", "N", "N", "N", "Ga", "Ga", "Ga", "Ga", "Ga", "Ga", "Ga", "Ga", "N", "N", "N", "N", "N", "N", "N", "N", "Al", "Al", "Al", "Al", "Al", "Al", "Al", "Al", "N", "N", "N", "N", "N", "N", "N", "N", "Ga", "Ga", "Ga", "Ga", "Ga", "Ga", "Ga", "Ga", "N", "N", "N", "N", "N", "N", "N", "N", "Al", "Al", "Al", "Al", "Al", "Al", "Al", "Al", "N", "N", "N", "N", "N", "N", "N", "N", "Ga", "Ga", "Ga", "Ga", "Ga", "Ga", "Ga", "Ga", "N", "N", "N", "N", "N", "N", "N", "N", "Al", "Al", "Al", "Al", "Al", "Al", "Al", "Al", "N", "N", "N", "N", "N", "N", "N", "N", "Ga", "Ga", "Ga", "Ga", "Ga", "Ga", "Ga", "Ga", "N", "N", "N", "N", "N", "N", "N", "N", "Al", "Al", "Al", "Al", "Al", "Al", "Al", "Al", "N", "N", "N", "N", "N", "N", "N", "N", "Ga", "Ga", "Ga", "Ga", "Ga", "Ga", "Ga", "Ga", "Pt", "Pt", "Pt", "Pt", "Pt", "Pt", "Sb", "Sb", "Sb", "Sb", "Sb", "Sb", "Pt", "Pt", "Pt", "Pt", "Pt", "Pt", "Sb", "Sb", "Sb", "Sb", "Sb", "Sb", "Pt", "Pt", "Pt", "Pt", "Pt", "Pt", "Sb", "Sb", "Sb"], "cartesian_positions_angstrom": [[-9.438, 2.826, -15.067], [-1.062, 2.839, -14.976], [-5.245, 2.835, -14.995], [-11.514, 4.184, -13.911], [-7.369, 4.184, -13.918], [-11.508, 1.498, -13.862], [-7.369, 1.496, -13.867], [-3.161, 4.242, -13.795], [-3.154, 1.48, -13.79], [-9.438, 0.098, -12.732], [-5.468, 0.094, -12.606], [-0.831, 0.1, -12.601], [-3.15, 2.93, -11.75], [-9.438, 0.015, -10.642], [-6.164, -0.003, -10.575], [-0.13, -0.001, -10.572], [-1.719, 2.718, -10.428], [-4.576, 2.718, -10.425], [-7.826, 2.709, -10.539], [-11.051, 2.71, -10.54], [-3.147, 5.412, -10.332], [-11.055, 4.505, -10.002], [-7.821, 4.504, -10.002], [-0.035, 1.866, -9.95], [-6.259, 1.865, -9.951], [-9.438, 1.897, -9.97], [-4.671, 4.511, -9.726], [-1.623, 4.51, -9.726], [-3.146, 1.672, -9.579], [-11.017, 4.57, -7.991], [-7.856, 4.569, -7.992], [-6.267, 1.812, -7.936], [-0.025, 1.812, -7.935], [-9.438, 1.821, -7.962], [-4.734, 4.523, -7.796], [-1.558, 4.523, -7.796], [-3.145, 1.796, -7.698], [-7.863, 2.732, -7.411], [-11.011, 2.733, -7.41], [-9.436, 0.016, -7.399], [-12.561, 0.014, -7.326], [-6.312, 0.015, -7.327], [-3.146, 5.411, -7.221], [-4.745, 2.709, -7.252], [-1.546, 2.709, -7.251], [-9.438, -0.0, -5.477], [-11.006, 2.732, -5.48], [-6.309, 5.453, -5.428], [-7.868, 2.732, -5.48], [-3.147, 5.43, -5.355], [-4.736, 2.718, -5.375], [0.016, 0.006, -5.427], [-1.557, 2.718, -5.375], [-10.996, 4.537, -4.779], [-12.555, 1.818, -4.758], [-7.878, 4.537, -4.78], [-9.437, 1.819, -4.8], [-4.74, 4.54, -4.744], [-6.319, 1.817, -4.758], [-1.553, 4.541, -4.744], [-3.146, 1.815, -4.744], [-11.009, 4.54, -2.798], [-12.582, 1.816, -2.798], [-7.864, 4.54, -2.798], [-9.436, 1.816, -2.798], [-4.718, 4.54, -2.798], [-6.291, 1.816, -2.798], [-1.573, 4.54, -2.798], [-3.145, 1.816, -2.798], [-9.436, 0.0, -2.226], [-11.009, 2.724, -2.226], [-6.291, 5.448, -2.226], [-7.864, 2.724, -2.226], [-3.145, 5.448, -2.226], [-4.718, 2.724, -2.226], [0.0, 0.0, -2.226], [-1.573, 2.724, -2.226], [-9.436, 0.0, -0.334], [-11.009, 2.724, -0.334], [-6.291, 5.448, -0.334], [-7.864, 2.724, -0.334], [-3.145, 5.448, -0.334], [-4.718, 2.724, -0.334], [0.0, 0.0, -0.334], [-1.573, 2.724, -0.334], [-11.009, 4.54, 0.334], [-12.582, 1.816, 0.334], [-7.864, 4.54, 0.334], [-9.436, 1.816, 0.334], [-4.718, 4.54, 0.334], [-6.291, 1.816, 0.334], [-1.573, 4.54, 0.334], [-3.145, 1.816, 0.334], [-11.009, 4.54, 2.3], [-12.582, 1.816, 2.3], [-7.864, 4.54, 2.3], [-9.436, 1.816, 2.3], [-4.718, 4.54, 2.3], [-6.291, 1.816, 2.3], [-1.573, 4.54, 2.3], [-3.145, 1.816, 2.3], [-9.436, 0.0, 2.872], [-11.009, 2.724, 2.872], [-6.291, 5.448, 2.872], [-7.864, 2.724, 2.872], [-3.145, 5.448, 2.872], [-4.718, 2.724, 2.872], [0.0, 0.0, 2.872], [-1.573, 2.724, 2.872], [-9.437, 0.003, 4.775], [-11.009, 2.724, 4.768], [-6.293, 5.449, 4.767], [-7.866, 2.724, 4.768], [-3.147, 5.449, 4.772], [-4.72, 2.724, 4.779], [-0.0, 0.001, 4.767], [-1.573, 2.724, 4.778], [-11.011, 4.538, 5.423], [-12.575, 1.813, 5.425], [-7.863, 4.538, 5.424], [-9.437, 1.822, 5.432], [-4.723, 4.547, 5.421], [-6.299, 1.813, 5.425], [-1.569, 4.547, 5.422], [-3.146, 1.814, 5.425], [-4.728, 4.551, 7.395], [-1.563, 4.551, 7.395], [-11.01, 4.534, 7.389], [-7.862, 4.534, 7.39], [-6.298, 1.81, 7.398], [-12.574, 1.811, 7.398], [-9.436, 1.829, 7.406], [-3.145, 1.806, 7.422], [-4.736, 2.738, 7.915], [-1.554, 2.738, 7.916], [-9.436, 0.001, 7.926], [-3.145, 5.417, 7.959], [-7.858, 2.729, 7.979], [-11.015, 2.728, 7.979], [-6.31, -0.001, 7.979], [-12.562, -0.001, 7.978], [-9.438, 0.006, 9.805], [-4.713, 2.754, 9.817], [-1.581, 2.754, 9.818], [-3.146, 5.408, 9.901], [-7.826, 2.722, 9.898], [-11.048, 2.722, 9.898], [-12.536, 5.44, 9.894], [-6.339, 5.441, 9.896], [-3.147, 1.809, 10.244], [-9.437, 1.823, 10.516], [-0.054, 1.816, 10.574], [-6.239, 1.817, 10.573], [-7.935, 4.535, 10.619], [-10.941, 4.533, 10.621], [-1.528, 4.554, 10.632], [-4.764, 4.554, 10.631], [-9.43, 0.475, 12.734], [-9.438, 3.283, 12.699], [-0.915, 3.243, 12.791], [-5.36, 3.242, 12.793], [-0.96, 0.519, 12.794], [-5.314, 0.519, 12.794], [-3.136, 1.876, 13.692], [-11.452, 1.869, 13.841], [-7.41, 1.872, 13.833], [-9.433, 4.593, 15.114], [-1.032, 4.596, 15.104], [-5.243, 4.593, 15.103], [-11.512, 3.236, 16.292], [-3.132, 3.232, 16.214], [-7.352, 3.237, 16.285], [-11.516, 0.514, 16.297], [-3.137, 0.523, 16.203], [-7.35, 0.516, 16.283], [-9.429, 1.874, 17.508], [-1.048, 1.878, 17.468], [-5.229, 1.877, 17.449], [-11.526, 4.599, 18.718], [-3.126, 4.601, 18.662], [-7.341, 4.602, 18.71], [-1.044, 3.242, 19.911], [-5.226, 3.244, 19.87], [-9.43, 3.243, 19.938], [-1.054, 0.513, 19.9], [-5.228, 0.518, 19.869], [-9.426, 0.512, 19.927], [-11.533, 1.87, 21.11], [-3.138, 1.888, 21.085], [-7.324, 1.889, 21.095]]}, "structure_relaxed_in_r2scan": {"lattice_angstrom": [[0.0, 5.448, 0.0], [-12.582, 0.0, 0.0], [4.206, 1.754, 37.361]], "species": ["Sb", "Sb", "Sb", "Pt", "Pt", "Pt", "Pt", "Pt", "Pt", "Sb", "Sb", "Sb", "Ga", "N", "N", "N", "N", "N", "N", "N", "N", "Ga", "Ga", "Ga", "Ga", "Ga", "Ga", "Ga", "Ga", "N", "N", "N", "N", "N", "N", "N", "N", "Al", "Al", "Al", "Al", "Al", "Al", "Al", "Al", "N", "N", "N", "N", "N", "N", "N", "N", "Ga", "Ga", "Ga", "Ga", "Ga", "Ga", "Ga", "Ga", "N", "N", "N", "N", "N", "N", "N", "N", "Al", "Al", "Al", "Al", "Al", "Al", "Al", "Al", "N", "N", "N", "N", "N", "N", "N", "N", "Ga", "Ga", "Ga", "Ga", "Ga", "Ga", "Ga", "Ga", "N", "N", "N", "N", "N", "N", "N", "N", "Al", "Al", "Al", "Al", "Al", "Al", "Al", "Al", "N", "N", "N", "N", "N", "N", "N", "N", "Ga", "Ga", "Ga", "Ga", "Ga", "Ga", "Ga", "Ga", "N", "N", "N", "N", "N", "N", "N", "N", "Al", "Al", "Al", "Al", "Al", "Al", "Al", "Al", "N", "N", "N", "N", "N", "N", "N", "N", "Ga", "Ga", "Ga", "Ga", "Ga", "Ga", "Ga", "Ga", "Pt", "Pt", "Pt", "Pt", "Pt", "Pt", "Sb", "Sb", "Sb", "Sb", "Sb", "Sb", "Pt", "Pt", "Pt", "Pt", "Pt", "Pt", "Sb", "Sb", "Sb", "Sb", "Sb", "Sb", "Pt", "Pt", "Pt", "Pt", "Pt", "Pt", "Sb", "Sb", "Sb"], "cartesian_positions_angstrom": [[-9.439, 2.827, -15.072], [-1.062, 2.849, -14.984], [-5.244, 2.839, -15.014], [-11.514, 4.185, -13.902], [-7.365, 4.18, -13.907], [-11.51, 1.496, -13.855], [-7.372, 1.489, -13.869], [-3.164, 4.262, -13.829], [-3.154, 1.494, -13.808], [-9.439, 0.088, -12.719], [-5.477, 0.101, -12.592], [-0.82, 0.1, -12.586], [-3.151, 2.97, -11.758], [-9.436, 0.016, -10.638], [-6.17, -0.002, -10.575], [-0.122, -0.001, -10.572], [-1.721, 2.716, -10.429], [-4.573, 2.715, -10.424], [-7.827, 2.716, -10.506], [-11.047, 2.716, -10.506], [-3.145, 5.401, -10.34], [-11.054, 4.511, -9.993], [-7.819, 4.511, -9.994], [-0.036, 1.866, -9.953], [-6.256, 1.866, -9.954], [-9.437, 1.898, -9.962], [-4.674, 4.508, -9.724], [-1.618, 4.506, -9.723], [-3.145, 1.665, -9.592], [-11.017, 4.57, -7.978], [-7.856, 4.57, -7.979], [-6.264, 1.81, -7.929], [-0.028, 1.81, -7.929], [-9.437, 1.818, -7.945], [-4.733, 4.522, -7.79], [-1.558, 4.522, -7.79], [-3.145, 1.791, -7.702], [-7.86, 2.731, -7.412], [-11.013, 2.731, -7.412], [-9.436, 0.015, -7.388], [-12.562, 0.014, -7.322], [-6.311, 0.014, -7.322], [-3.146, 5.41, -7.223], [-4.742, 2.706, -7.254], [-1.55, 2.706, -7.253], [-9.437, 0.001, -5.465], [-11.007, 2.732, -5.474], [-6.306, 5.453, -5.42], [-7.866, 2.732, -5.474], [-3.146, 5.429, -5.353], [-4.733, 2.716, -5.373], [0.015, 0.005, -5.42], [-1.559, 2.716, -5.372], [-10.996, 4.536, -4.781], [-12.556, 1.817, -4.762], [-7.877, 4.537, -4.781], [-9.436, 1.821, -4.804], [-4.739, 4.538, -4.749], [-6.317, 1.817, -4.762], [-1.553, 4.538, -4.749], [-3.146, 1.812, -4.75], [-11.009, 4.54, -2.798], [-12.582, 1.816, -2.798], [-7.864, 4.54, -2.798], [-9.436, 1.816, -2.798], [-4.718, 4.54, -2.798], [-6.291, 1.816, -2.798], [-1.573, 4.54, -2.798], [-3.145, 1.816, -2.798], [-9.436, 0.0, -2.226], [-11.009, 2.724, -2.226], [-6.291, 5.448, -2.226], [-7.864, 2.724, -2.226], [-3.145, 5.448, -2.226], [-4.718, 2.724, -2.226], [0.0, 0.0, -2.226], [-1.573, 2.724, -2.226], [-9.436, 0.0, -0.334], [-11.009, 2.724, -0.334], [-6.291, 5.448, -0.334], [-7.864, 2.724, -0.334], [-3.145, 5.448, -0.334], [-4.718, 2.724, -0.334], [0.0, 0.0, -0.334], [-1.573, 2.724, -0.334], [-11.009, 4.54, 0.334], [-12.582, 1.816, 0.334], [-7.864, 4.54, 0.334], [-9.436, 1.816, 0.334], [-4.718, 4.54, 0.334], [-6.291, 1.816, 0.334], [-1.573, 4.54, 0.334], [-3.145, 1.816, 0.334], [-11.009, 4.54, 2.3], [-12.582, 1.816, 2.3], [-7.864, 4.54, 2.3], [-9.436, 1.816, 2.3], [-4.718, 4.54, 2.3], [-6.291, 1.816, 2.3], [-1.573, 4.54, 2.3], [-3.145, 1.816, 2.3], [-9.436, 0.0, 2.872], [-11.009, 2.724, 2.872], [-6.291, 5.448, 2.872], [-7.864, 2.724, 2.872], [-3.145, 5.448, 2.872], [-4.718, 2.724, 2.872], [0.0, 0.0, 2.872], [-1.573, 2.724, 2.872], [-9.436, 0.002, 4.773], [-11.009, 2.722, 4.765], [-6.292, 5.447, 4.765], [-7.864, 2.722, 4.765], [-3.145, 5.447, 4.769], [-4.718, 2.723, 4.776], [0.001, -0.001, 4.765], [-1.572, 2.723, 4.776], [-11.01, 4.535, 5.425], [-12.575, 1.811, 5.427], [-7.862, 4.535, 5.425], [-9.436, 1.822, 5.432], [-4.722, 4.545, 5.424], [-6.298, 1.811, 5.427], [-1.568, 4.545, 5.425], [-3.145, 1.81, 5.428], [-4.726, 4.548, 7.388], [-1.564, 4.547, 7.389], [-11.011, 4.53, 7.382], [-7.861, 4.53, 7.382], [-6.296, 1.807, 7.39], [-12.575, 1.807, 7.391], [-9.436, 1.827, 7.397], [-3.145, 1.802, 7.408], [-4.734, 2.733, 7.926], [-1.556, 2.733, 7.927], [-9.436, -0.001, 7.93], [-3.145, 5.415, 7.975], [-7.856, 2.723, 7.986], [-11.015, 2.724, 7.986], [-6.309, -0.006, 7.986], [-12.562, -0.006, 7.987], [-9.436, 0.001, 9.794], [-4.708, 2.745, 9.812], [-1.583, 2.744, 9.814], [-3.144, 5.4, 9.905], [-7.819, 2.709, 9.893], [-11.051, 2.711, 9.893], [-12.525, 5.429, 9.889], [-6.347, 5.428, 9.888], [-3.146, 1.805, 10.284], [-9.436, 1.818, 10.531], [-0.056, 1.809, 10.578], [-6.231, 1.807, 10.581], [-7.939, 4.526, 10.625], [-10.932, 4.526, 10.631], [-1.522, 4.55, 10.648], [-4.768, 4.55, 10.649], [-9.437, 0.503, 12.742], [-9.432, 3.316, 12.689], [-0.932, 3.235, 12.797], [-5.349, 3.23, 12.796], [-0.945, 0.534, 12.79], [-5.333, 0.533, 12.789], [-3.141, 1.872, 13.688], [-11.447, 1.897, 13.841], [-7.418, 1.892, 13.836], [-9.433, 4.609, 15.118], [-1.019, 4.609, 15.093], [-5.255, 4.605, 15.09], [-11.513, 3.245, 16.306], [-3.127, 3.238, 16.206], [-7.359, 3.241, 16.298], [-11.513, 0.527, 16.312], [-3.133, 0.527, 16.2], [-7.358, 0.528, 16.296], [-9.429, 1.887, 17.528], [-1.057, 1.886, 17.473], [-5.224, 1.881, 17.456], [-11.528, 4.599, 18.725], [-3.126, 4.609, 18.647], [-7.338, 4.603, 18.703], [-1.06, 3.245, 19.902], [-5.219, 3.247, 19.854], [-9.422, 3.247, 19.95], [-1.066, 0.515, 19.889], [-5.221, 0.518, 19.867], [-9.416, 0.513, 19.914], [-11.537, 1.872, 21.109], [-3.138, 1.885, 21.094], [-7.321, 1.89, 21.105]]}}], "notes_on_the_results": {"notes": ["the search could add or remove atoms at the chemical potentials given, as if from a reservoir, and the interface energy includes what that gained; had the two crystals been their only source, with pure elements left over or the alloy's proportions shifted, the same cells would give 1.84 J/m², or less if those elements reacted in turn"]}, "run_times": ["structure search with the learned potential PET-MAD, 2 runs (171 to 190 atoms): 1,062 to 1,078 s each on 16 vCPUs (AMD EPYC).", "r²SCAN relaxation in our DFT code, 2 runs (171 to 190 atoms): 268 to 363 s each on 16 vCPUs (AMD EPYC).", "r²SCAN single point in our DFT code (171 atoms): 811 s on 16 vCPUs (AMD EPYC).", "r²SCAN single point in our DFT code (190 atoms): 227 s on 16 vCPUs (AMD EPYC)."]}